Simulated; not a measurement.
{"formula": "C16H19NO3", "space_group": "P-1", "property": "electric field gradients and quadrupole couplings", "method": {"name": "r²SCAN+rVV10", "program": "dft", "known_error": "In our tests on 74 crystals, 83 quadrupole couplings of various elements lay typically 10% from the measured ones, and within 25% four times in five, though small ones can be far off."}, "notes": ["The gradients are for atoms at rest. Vzz is the tensor's principal value of largest size. A coupling is the size of eQVzz/h, for the isotope's tabulated quadrupole moment Q (Stone, IAEA, INDC(NDS)-0833, 2021). A site's number counts its element's sites in the structure's order.", "Our tests had no ²H, and no ¹⁴N in a molecule. Where water or a CH₃, NH₃ or NH₄ group turns, a measured coupling is an average, and can be far smaller.", "The remaining notes are on the crystal's structure and ground state.", "In a crystal of molecules, the gap in r²SCAN+rVV10 was typically 35 to 45% narrower than by G₀W₀ in our tests."], "caution": "Some of these results are doubtful; see the notes after them.", "values": {"sites": {"C1": {"Vzz_1e21_V_per_m2": 2.94, "asymmetry": 0.14}, "C2": {"Vzz_1e21_V_per_m2": 2.88, "asymmetry": 0.09}, "C3": {"Vzz_1e21_V_per_m2": 3.18, "asymmetry": 0.04}, "C4": {"Vzz_1e21_V_per_m2": 2.38, "asymmetry": 0.34}, "C5": {"Vzz_1e21_V_per_m2": 0.59, "asymmetry": 0.84}, "C6": {"Vzz_1e21_V_per_m2": 5.05, "asymmetry": 0.26}, "C7": {"Vzz_1e21_V_per_m2": 1.08, "asymmetry": 0.95}, "C8": {"Vzz_1e21_V_per_m2": 2.3, "asymmetry": 0.85}, "C9": {"Vzz_1e21_V_per_m2": 2.91, "asymmetry": 0.17}, "C10": {"Vzz_1e21_V_per_m2": -2.77, "asymmetry": 0.14}, "C11": {"Vzz_1e21_V_per_m2": 0.83, "asymmetry": 0.75}, "C12": {"Vzz_1e21_V_per_m2": 2.92, "asymmetry": 0.58}, "C13": {"Vzz_1e21_V_per_m2": -3.5, "asymmetry": 0.96}, "C14": {"Vzz_1e21_V_per_m2": 2.44, "asymmetry": 0.39}, "C15": {"Vzz_1e21_V_per_m2": -0.61, "asymmetry": 0.54}, "C16": {"Vzz_1e21_V_per_m2": -1.15, "asymmetry": 0.98}, "H1": {"Vzz_1e21_V_per_m2": 2.83, "asymmetry": 0.06, "isotope": "2H", "quadrupole_coupling_size_MHz": 0.196, "highest_NQR_line_MHz": 0.15}, "H2": {"Vzz_1e21_V_per_m2": 2.74, "asymmetry": 0.08, "isotope": "2H", "quadrupole_coupling_size_MHz": 0.19, "highest_NQR_line_MHz": 0.146}, "H3": {"Vzz_1e21_V_per_m2": 2.84, "asymmetry": 0.01, "isotope": "2H", "quadrupole_coupling_size_MHz": 0.196, "highest_NQR_line_MHz": 0.148}, "H4": {"Vzz_1e21_V_per_m2": 2.9, "asymmetry": 0.06, "isotope": "2H", "quadrupole_coupling_size_MHz": 0.201, "highest_NQR_line_MHz": 0.154}, "H5": {"Vzz_1e21_V_per_m2": 2.92, "asymmetry": 0.07, "isotope": "2H", "quadrupole_coupling_size_MHz": 0.201, "highest_NQR_line_MHz": 0.155}, "H6": {"Vzz_1e21_V_per_m2": 2.82, "asymmetry": 0.03, "isotope": "2H", "quadrupole_coupling_size_MHz": 0.195, "highest_NQR_line_MHz": 0.147}, "H7": {"Vzz_1e21_V_per_m2": 2.85, "asymmetry": 0.07, "isotope": "2H", "quadrupole_coupling_size_MHz": 0.197, "highest_NQR_line_MHz": 0.151}, "H8": {"Vzz_1e21_V_per_m2": 2.94, "asymmetry": 0.05, "isotope": "2H", "quadrupole_coupling_size_MHz": 0.203, "highest_NQR_line_MHz": 0.155}, "H9": {"Vzz_1e21_V_per_m2": 2.86, "asymmetry": 0.03, "isotope": "2H", "quadrupole_coupling_size_MHz": 0.198, "highest_NQR_line_MHz": 0.15}, "H10": {"Vzz_1e21_V_per_m2": 2.78, "asymmetry": 0.01, "isotope": "2H", "quadrupole_coupling_size_MHz": 0.192, "highest_NQR_line_MHz": 0.144}, "H11": {"Vzz_1e21_V_per_m2": 2.6, "asymmetry": 0.08, "isotope": "2H", "quadrupole_coupling_size_MHz": 0.179, "highest_NQR_line_MHz": 0.138}, "H12": {"Vzz_1e21_V_per_m2": 2.83, "asymmetry": 0.02, "isotope": "2H", "quadrupole_coupling_size_MHz": 0.195, "highest_NQR_line_MHz": 0.147}, "H13": {"Vzz_1e21_V_per_m2": 2.8, "asymmetry": 0.05, "isotope": "2H", "quadrupole_coupling_size_MHz": 0.194, "highest_NQR_line_MHz": 0.148}, "H14": {"Vzz_1e21_V_per_m2": 2.77, "asymmetry": 0.01, "isotope": "2H", "quadrupole_coupling_size_MHz": 0.192, "highest_NQR_line_MHz": 0.144}, "H15": {"Vzz_1e21_V_per_m2": 2.83, "asymmetry": 0.04, "isotope": "2H", "quadrupole_coupling_size_MHz": 0.195, "highest_NQR_line_MHz": 0.149}, "H16": {"Vzz_1e21_V_per_m2": 2.8, "asymmetry": 0.01, "isotope": "2H", "quadrupole_coupling_size_MHz": 0.193, "highest_NQR_line_MHz": 0.146}, "H17": {"Vzz_1e21_V_per_m2": 2.75, "asymmetry": 0.03, "isotope": "2H", "quadrupole_coupling_size_MHz": 0.19, "highest_NQR_line_MHz": 0.144}, "H18": {"Vzz_1e21_V_per_m2": 3.04, "asymmetry": 0.24, "isotope": "2H", "quadrupole_coupling_size_MHz": 0.21, "highest_NQR_line_MHz": 0.17}, "H19": {"Vzz_1e21_V_per_m2": 2.82, "asymmetry": 0.01, "isotope": "2H", "quadrupole_coupling_size_MHz": 0.195, "highest_NQR_line_MHz": 0.146}, "O1": {"Vzz_1e21_V_per_m2": 15.2, "asymmetry": 0.34, "isotope": "17O", "quadrupole_coupling_size_MHz": 9.43, "highest_NQR_line_MHz": 2.77}, "O2": {"Vzz_1e21_V_per_m2": 22.9, "asymmetry": 0.86, "isotope": "17O", "quadrupole_coupling_size_MHz": 14.2, "highest_NQR_line_MHz": 3.83}, "O3": {"Vzz_1e21_V_per_m2": -15.1, "asymmetry": 0.04, "isotope": "17O", "quadrupole_coupling_size_MHz": 9.32, "highest_NQR_line_MHz": 2.79}, "N": {"Vzz_1e21_V_per_m2": -13.1, "asymmetry": 0.63, "Vzz_axis": "at 67° to its shortest bond (to C)", "isotope": "14N", "quadrupole_coupling_size_MHz": 6.49, "highest_NQR_line_MHz": 5.9}}}, "structure": {"cell": {"a": 9.169, "b": 9.322, "c": 9.39, "alpha": 103.67, "beta": 116.3, "gamma": 99.12}, "sites": [["C", "2i", 0.0314, 0.1632, 0.1414], ["C", "2i", 0.0404, 0.2473, 0.04], ["C", "2i", 0.0938, 0.6958, 0.0409], ["C", "2i", 0.1099, 0.8626, 0.8374], ["C", "2i", 0.2011, 0.2139, 0.6279], ["C", "2i", 0.1965, 0.3431, 0.7563], ["C", "2i", 0.2205, 0.7072, 0.5698], ["C", "2i", 0.2184, 0.5772, 0.4357], ["C", "2i", 0.235, 0.7196, 0.019], ["C", "2i", 0.2415, 0.8016, 0.9145], ["C", "2i", 0.2938, 0.8491, 0.5379], ["C", "2i", 0.3518, 0.6294, 0.4181], ["C", "2i", 0.3736, 0.566, 0.7685], ["C", "2i", 0.3772, 0.7214, 0.741], ["C", "2i", 0.4445, 0.7948, 0.5401], ["C", "2i", 0.4692, 0.2145, 0.279], ["H", "2i", 0.0892, 0.6311, 0.1214], ["H", "2i", 0.0723, 0.3205, 0.7482], ["H", "2i", 0.1019, 0.6947, 0.5722], ["H", "2i", 0.1323, 0.1142, 0.2013], ["H", "2i", 0.1204, 0.9324, 0.7631], ["H", "2i", 0.1186, 0.2096, 0.4993], ["H", "2i", 0.1506, 0.2674, 0.0231], ["H", "2i", 0.1297, 0.4616, 0.3761], ["H", "2i", 0.1554, 0.1033, 0.638], ["H", "2i", 0.2068, 0.8555, 0.4156], ["H", "2i", 0.2965, 0.3634, 0.8847], ["H", "2i", 0.3305, 0.2282, 0.6502], ["H", "2i", 0.3389, 0.6746, 0.0815], ["H", "2i", 0.3351, 0.9592, 0.6386], ["H", "2i", 0.3948, 0.565, 0.3403], ["H", "2i", 0.3886, 0.2901, 0.2649], ["H", "2i", 0.3922, 0.1, 0.1831], ["H", "2i", 0.4153, 0.0394, 0.9079], ["H", "2i", 0.4698, 0.1338, 0.485], ["O", "2i", 0.2156, 0.4866, 0.7215], ["O", "2i", 0.4628, 0.1533, 0.9629], ["O", "2i", 0.4975, 0.5222, 0.8301], ["N", "2i", 0.3844, 0.8348, 0.8879]], "relaxed_in": "r²SCAN+rVV10", "starting_structure": "a measured one from the Crystallography Open Database"}, "ground_state": {"method": "r²SCAN+rVV10", "program": "dft", "energy_above_hull_meV_per_atom": 234, "magnetic_order": "none"}, "notes_on_the_results": {"notes": ["By Löwdin's projections, N's p orbital along the axis of Vzz holds 1.62 electrons, and the two across it 1.03 each on average. These counts move charge from anions to cations, so they compare only between sites with like neighbours, and to about 0.03 electron. In our tests such counts followed large changes of a gradient, but not always those of about 10%.", "Where the asymmetry is near 1, Vzz's sign and axis say little."]}, "run_times": {"this_property": ["r²SCAN+rVV10 single point with electric field gradients (78 atoms, 4×4×4 k-mesh): 49 s on 16 vCPUs (Intel Xeon).", "r²SCAN+rVV10 single point (78 atoms, 4×4×4 k-mesh): 71 s on 16 vCPUs (Intel Xeon).", "Together these used 32 vCPU-minutes."]}}